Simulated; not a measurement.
{"formula": "Na2ZnO2", "space_group": "P2_1/c", "property": "spin–orbit splittings at the band edges", "method": {"name": "r²SCAN with spin–orbit coupling", "program": "dft", "known_error": "In our tests on 11 semiconductors with no atom heavier than tellurium, r²SCAN's split-off energies were typically 5% under the measured ones (in Carrier and Wei, arXiv:cond-mat/0403409), while its gaps are usually too narrow, and its spin splittings have had only one test against measurement (Sakano et al., arXiv:1205.3005)."}, "notes": ["The bands, and so the gap, were made self-consistent with spin–orbit coupling, with no atom moved.", "The crystal has an inversion, which with time reversal keeps every level twofold, so no band's spins are split.", "The remaining notes are on the crystal's structure and ground state.", "The gap of an oxide of Zn, Cd, In or tetravalent Sn in r²SCAN is often half the real one."], "caution": "The crystal's structure or ground state is in some doubt; see the notes after the results.", "structure": {"cell": {"a": 7.701, "b": 5.951, "c": 5.67, "beta": 95.09}, "sites": [["Na", "4e", 0.0271, 0.2422, 0.0082], ["Na", "4e", 0.3256, 0.6472, 0.9333], ["Zn", "4e", 0.3647, 0.108, 0.8566], ["O", "4e", 0.1489, 0.5345, 0.2529], ["O", "4e", 0.4395, 0.1208, 0.2017]], "relaxed_in": "r²SCAN", "starting_structure": "a calculated one from the Materials Project"}, "values": {"r²SCAN_gap_without_the_coupling_eV": 2.05, "r²SCAN_gap_with_the_coupling_eV": 2.05, "valence_top_at": "Γ", "conduction_bottom_at": "Γ", "valence_spin_splitting_meV": 0, "valence_spin_splitting_coefficient_α_eV_Å": 0, "conduction_spin_splitting_meV": 0, "conduction_spin_splitting_coefficient_α_eV_Å": 0}, "ground_state": {"method": "r²SCAN", "program": "dft", "energy_above_hull_meV_per_atom": 0, "magnetic_order": "none"}, "notes_on_the_results": {"notes": ["Without the coupling, the valence edge at Γ has three levels within 165 meV. With it, the second pair of levels there lies 42 meV lower than the first, and the third 167 meV lower. The closest fit to one threefold level has a split-off energy of 21 meV. That doesn't count as a value, since unrelated levels can fit so small an energy by chance.", "Without the coupling, the conduction edge isn't a threefold level that lies clear of the other bands, so it gets no split-off energy.", "The remaining notes are on the crystal's structure and ground state.", "Learned potentials relaxed some other structures of this formula and put them higher, and DFT didn't calculate them, so one may still be lower."]}, "run_times": {"this_property": ["r²SCAN+SOC single point with band energies (20 atoms, 36 k-points, with a search for the band edges over many further k-points): 18 s on 16 vCPUs (AMD EPYC)."]}}